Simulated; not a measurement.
{"formula": "ZnIn2TeS3", "space_group": "P1", "property": "Pockels effect", "method": {"name": "r²SCAN perturbation theory for χ⁽²⁾, the Raman tensors and the Born charges, and r²SCAN+rVV10 finite displacements for the vibrations at Γ, in a clamped cell at 0 K and at low optical frequency", "program": "The DFT code, with our own scripts for combining those by Veithen, Gonze and Ghosez's formula", "known_error": "In our tests on ten bulk crystals with gaps over 1.5 eV in r²SCAN, a main entry was typically 16% from the measured one and 0.6 to 1.3 times it, but three or four times off against films of AlN and GaN, and other entries were rougher."}, "notes": ["r is in Voigt's notation, with x along a and y in the plane of a and b. Symmetry gives the entries that aren't listed, and all change sign in the inverted crystal.", "Each largest value is over all polarisations of the light and directions of the field. The field's sense, which isn't given, is the one that makes r positive, and its parts' signs follow that.", "A field E changes the refractive index n by −n³rE/2.", "The electrons' and the ions' parts are given for the six largest entries only.", "The values leave out spin–orbit coupling.", "The remaining notes are on the crystal's structure and ground state.", "The gap in r²SCAN+rVV10 is typically 20 to 30% too narrow, by our tests."], "values": {"largest_r_pm_per_V": 7.24, "largest_n3r_pm_per_V": 118, "largest_n3r_over_the_permittivity_along_the_field_pm_per_V": 11.4, "of_the_largest_r": {"light_polarised": "at θ = 63° from z and φ = 48° from x", "field": "at θ = 50° from z and φ = 48° from x", "electrons_part_pm_per_V": 5.0, "ions_part_pm_per_V": 2.24, "clamped_permittivity_along_the_field": 10.3, "vibrations_that_give_most": [{"frequency_cm-1": 119, "part_pm_per_V": 2.09, "kinetic_energy": "52% on In, 32% on S and 12% on Zn"}, {"frequency_cm-1": 170, "part_pm_per_V": -0.67, "kinetic_energy": "49% on Te, 33% on In and 13% on S"}]}, "r_pm_per_V": {"r63": -4.39, "r52": -3.85, "r41": -3.73, "r22": -1.81, "r11": -1.46, "r43": -1.35, "r62": -1.25, "r21": -1.11, "r32": -1.02, "r61": -0.65, "r23": -0.5, "r13": -0.44, "r12": -0.41, "r31": 0.17, "r33": 0.15, "r42": 0.14, "r51": 0.05, "r53": -0.05}, "electrons_parts_pm_per_V": {"r63": -3.14, "r52": -3.14, "r41": -3.11, "r22": -0.85, "r11": -0.96, "r43": -0.73}, "ions_parts_pm_per_V": {"r63": -1.25, "r52": -0.71, "r41": -0.62, "r22": -0.97, "r11": -0.5, "r43": -0.62}, "refractive_indices_for_light_polarised": {"at θ = 69° from z and φ = 139° from x": 2.511, "at θ = 51° from z and φ = 31° from x": 2.533, "at θ = 47° from z and φ = −109° from x": 2.555}}, "structure": {"cell": {"a": 5.636, "b": 5.672, "c": 6.837, "alpha": 112.42, "beta": 112.2, "gamma": 91.64}, "sites": [["Zn", "1a", 0, 0, 0], ["In", "1a", 0.5124, 0.4818, 0.9941], ["In", "1a", 0.7378, 0.2176, 0.4791], ["Te", "1a", 0.1402, 0.6466, 0.703], ["S", "1a", 0.3581, 0.3534, 0.2422], ["S", "1a", 0.6344, 0.0946, 0.7533], ["S", "1a", 0.8934, 0.8575, 0.2417]], "relaxed_in": "r²SCAN+rVV10", "starting_structure": "a calculated one from the Open Quantum Materials Database"}, "ground_state": {"method": "r²SCAN+rVV10", "program": "dft", "energy_above_hull_meV_per_atom": 46, "magnetic_order": "none"}, "notes_on_the_results": {"notes": ["The electrons' response keeps r²SCAN's own gap, which is about 1.6 eV on its k-mesh, though a mesh can miss the band edges. The cell is clamped, as above its acoustic resonances, so the part that a piezoelectric strain adds is left out.", "The product n³r is largest for about the same light and field as r.", "The ratio of n³r to the clamped permittivity along the field is largest for about the same light and field as r."]}, "run_times": {"this_property": ["r²SCAN DFPT Raman tensors and χ⁽²⁾ with their ground state (7 atoms, 4×4×4 k-mesh, 504-point k-mesh for the density and further k-points of its own for the field's response): 5.0 min on 16 vCPUs (AMD EPYC).", "r²SCAN+rVV10 finite-difference Γ-point phonons with their ground state (7 atoms, 96 k-points): 99 s on 16 vCPUs (AMD EPYC).", "r²SCAN DFPT permittivity and Born charges with their ground state (7 atoms, 96 k-points, 294-point k-mesh for the density and further k-points of its own for the field's response): 72 s on 16 vCPUs (AMD EPYC).", "Together these used 2.1 vCPU-hours."]}}